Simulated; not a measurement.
{"formula": "Mo", "space_group": "Im-3m", "property": "relaxed structure and ground state", "method": {"name": "PBE0", "program": "dft", "in_general": "The crystal is relaxed with density functional theory in a plane-wave PAW code, using PBE0, a hybrid functional with a quarter of exact exchange, with spin. DFT starts from a learned potential's guess (PET-MAD or PET-OMat) where that lies near the starting structure, and from the starting structure too where the guess goes far. A few collinear magnetic orders are tried wherever a moment survives, and the relaxation keeps the starting symmetry unless such an order lowers it. All this is at 0 K, for perfectly ordered crystals, without zero-point energy, spin–orbit coupling, a Hubbard U or long-range dispersion forces. Here r²SCAN relaxes each crystal first and searches its magnetic orders. PBE0 then relaxes it again on a coarser k-mesh, and its energy is corrected to the usual mesh by the change that r²SCAN shows between the two. In HSE06, where we tested it, that leaves an error of about 2 meV per atom in an insulator, and up to 20 in a metal. Where both functionals give a crystal no moments and a gap of over 0.15 eV, and r²SCAN shows that the coarser mesh displaces its structure, that is corrected in the same way."}, "notes": ["PBE0 began from r²SCAN's result, and ran on a coarser k-mesh. Its energy is corrected to the usual mesh by the change that r²SCAN shows between the two, which in a metal leaves it uncertain by 5 to 20 meV per atom."], "caution": "Some of these results are doubtful; see the notes after them.", "values": {"volume_Å3_per_atom": 15.45, "density_g_per_cm3": 10.31, "formation_energy_eV_per_atom": 0.001, "band_gap_eV": 0.0, "magnetic_order": "none"}, "structure": {"cell": {"a": 3.138}, "sites": [["Mo", "2a", 0, 0, 0]], "relaxed_in": "PBE0", "starting_structure": "a measured one from the Crystallography Open Database", "before_relaxation": {"space_group": "Im-3m", "cell": {"a": 3.146}, "sites": [["Mo", "2a", 0, 0, 0]]}}, "measured": ["Measured at an unlisted temperature: a = 3.146 Å (Bernuy-Lopez et al., Chemistry of Materials, 2007; COD 4001313). The relaxed volume is 0.8% smaller."], "notes_on_the_results": {"notes": ["Relaxed Mo: space group Im-3m, 1 atom in the primitive cell, 15.45 Å³ per atom, 10.31 g/cm³", "Neighbours: Mo has 14 Mo (8 at 2.72 and 6 at 3.14 Å).", "Formation energy: 0.001 eV per atom, from bcc Mo (space group Im-3m). That reference has the faint moment of the first k-mesh, which is why this value isn't zero.", "Magnetism: no moments. r²SCAN gives no moments. A start with parallel high spins in PBE0 ends with a net moment of 0.03 μB per formula unit, on 2,744 k-points. So faint a moment can come from the mesh, and it was tested on two finer ones. On 4,913 points it dies away. Held at its first size there, it raises the energy by 0.90 meV per atom. On 8,000 points it dies away. Held at its first size there, it raises the energy by 1.07 meV per atom. So the state without moments is given. The DFT code warns that on 4,913 points the run without spin is probably on a saddle, so the state without moments may lie lower there than is given.", "r²SCAN had relaxed the crystal to 15.64 Å³ per atom.", "Band gap (PBE0): none, so it is a metal."], "on_the_method": {"caveats": ["The DFT code warns that on 4,913 points the run without spin is probably on a saddle, so the state without moments may lie lower there than is given."]}}, "run_times": {"this_calculation": ["r²SCAN single point, 7 runs (1 atom): from 1 s (15×15×15 k-mesh, light settings) to 11 s (24×24×24 k-mesh, spin-polarised) on 4 vCPUs (Intel Xeon), summing to 24 s.", "r²SCAN relaxation, 2 runs (1 atom): 9 s (18×18×18 k-mesh, 5 steps) and 11 s (24×24×24 k-mesh, 4 steps) on 4 vCPUs (Intel Xeon).", "PBE0 single point, 3 runs (1 atom, 14×14×14 k-mesh): from 24 s to 2.8 min (spin-polarised) on 16 vCPUs (AMD EPYC), summing to 4.5 min.", "PBE0 relaxation, 2 runs (1 atom, 14×14×14 k-mesh, 5 steps): 93 s and 2.6 min (spin-polarised) on 16 vCPUs (AMD EPYC).", "PBE0 single point, 8 runs (1 atom): from 1.8 min (17×17×17 k-mesh) to 22 min (17×17×17 k-mesh, spin-polarised) on 16 vCPUs (Intel Xeon), summing to 65 min.", "Together these used 20 vCPU-hours."]}}